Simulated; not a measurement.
{"series": "SiClOCH(CH2N(CH3)2)(CH3)*, on the clean faces of conductors", "what_changes": "the face", "about": "These values are gathered from the members' own records, and the series may have further members that aren't given here. A pair of members is compared in the methods that have both. The methods disagree on it if two put it in opposite orders, each by more than any stated margin, and it's otherwise too close to tell if one is within that margin. Signs are counted likewise. A percentage is null where the mean size is within the margin. Agreement between methods doesn't show that they're right.", "quantities": [{"quantity": "the energy of 5 CH4(g) + NH3(g) + H2O(g) + SiH4(g) + HCl(g) → SiClOCH(CH2N(CH3)2)(CH3)* + 9 H2(g), in eV", "methods_and_checks": ["Plane-wave PAW DFT. rev-vdW-DF2 made the structures and vibrations, from starts that learned potentials proposed, and r²SCAN+rVV10, optB88-vdW and RPBE are single points on those structures. optB88-vdW is close kin to rev-vdW-DF2, so their agreement shows little, and RPBE has no dispersion, so it binds large fragments too weakly. A star marks what is adsorbed. Each fragment is alone in its cell on a clean face, where a film that grows is crowded and rough. Energies are electronic, with no zero-point energy unless they say so. Against 9 binding energies of H, O and small molecules on Ru, Rh and Ir, derived from measurements, the mean absolute error was 0.33 eV (29% of the mean size) in rev-vdW-DF2, 0.49 (43%) in r²SCAN+rVV10, 0.33 (29%) in optB88-vdW and 0.29 (25%) in RPBE. In rev-vdW-DF2, all of them were too strong. RPBE's error is mostly that of NH₃ and two alkanes, which it binds too weakly or not at all. In rev-vdW-DF2, 7 differences between them of over 0.2 eV (0.61 on average) were 25% off, and 100% had the right sign. So rev-vdW-DF2 missed our pass mark (0.2 eV and 25%, with differences under 50% off and 85% right in sign). Trends between faces are barely tested. No measured case had a halogen, a precursor or a large ligand, or was on Mo or a compound."], "members": [{"member": "NiSi(010)", "note": "In DFT 2 of its 6 starts didn't stay whole, and the lowest of those became dmap* + SiCl*, so this minimum may be a high and short-lived one, whose energy is no guide to how strongly the face binds it.", "rev-vdW-DF2": 0.95, "r²SCAN+rVV10": 1.09, "optB88-vdW": 0.83, "RPBE": 4.2}, {"member": "NiSi(111)", "rev-vdW-DF2": 1.04, "r²SCAN+rVV10": 1.3, "optB88-vdW": 0.9, "RPBE": 4.13}, {"member": "NiSi₂(111)", "rev-vdW-DF2": 1.97, "r²SCAN+rVV10": 2.38, "optB88-vdW": 1.84, "RPBE": 5.04}, {"member": "δ-Ni₂Si(100)", "rev-vdW-DF2": 0.44, "r²SCAN+rVV10": 0.73, "optB88-vdW": 0.29, "RPBE": 3.51}], "agreement": {"margin": 0.05, "all methods but RPBE": {"on_each_member's_sign": {"agree": 4, "disagree": 0}, "on_each_pair's_order": {"agree": 6, "disagree": 0}}, "all methods": {"on_each_member's_sign": {"agree": 4, "disagree": 0}, "on_each_pair's_order": {"agree": 5, "disagree": 1}}, "r²SCAN+rVV10 against rev-vdW-DF2": {"on_each_member's_sign": {"agree": 4, "disagree": 0}, "on_each_pair's_order": {"agree": 6, "disagree": 0}, "mean_difference": 0.275, "mean_absolute_difference_as_percent_of_the_mean_size": 25.0, "mean_absolute_difference_in_changes_between_members_as_percent_of_their_mean_size": 17.9}, "optB88-vdW against rev-vdW-DF2": {"on_each_member's_sign": {"agree": 4, "disagree": 0}, "on_each_pair's_order": {"agree": 6, "disagree": 0}, "mean_difference": -0.135, "mean_absolute_difference_as_percent_of_the_mean_size": 12.3, "mean_absolute_difference_in_changes_between_members_as_percent_of_their_mean_size": 2.1}, "RPBE against rev-vdW-DF2": {"on_each_member's_sign": {"agree": 4, "disagree": 0}, "on_each_pair's_order": {"agree": 5, "disagree": 1}, "mean_difference": 3.12, "mean_absolute_difference_as_percent_of_the_mean_size": 283.6, "mean_absolute_difference_in_changes_between_members_as_percent_of_their_mean_size": 12.0}}}]}